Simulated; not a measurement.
{"step": "HfBr2* + H* → HfBr* + HBr*", "face": "HfSi(210)", "about": "Part of a network of reactions for the thermal atomic layer deposition of HfSi on itself. The slab was cut from the crystal at rev-vdW-DF2's lattice (a = 6.878, b = 3.778, c = 5.234 Å), and is 6.0 Å thick, with its lowest 42% of atoms held and Si outermost. In rev-vdW-DF2 it had the lowest surface energy of 39 endings of 9 low-index faces that aren't polar, each in its smallest cell, at chemical potentials midway between those of the film's equilibria with its two neighbouring solids. In rev-vdW-DF2's tests of this slab with Cl, CO and an adatom, a finer k-mesh than the energies' moved an energy of adsorption by up to 0.004 eV (0.2%), a wider cell (where the site was the same) by 0.009 eV (0.5%), and more held layers by 0.07 eV (4.1%), where the percentages are of those energies' mean size.", "method": "Plane-wave PAW DFT in our DFT code. rev-vdW-DF2 made the structures and vibrations, from starts that learned potentials proposed, and r²SCAN+rVV10, optB88-vdW and RPBE are single points on those structures. optB88-vdW is close kin to rev-vdW-DF2, so their agreement shows little, and RPBE has no dispersion, so it binds large fragments too weakly. A star marks what is adsorbed. Each fragment is alone in its cell on a clean face, where a film that grows is crowded and rough. Energies are electronic, with no zero-point energy unless they say so. The slab is Hf24Si24, with its lowest 20 atoms held, in a cell of 1.07 nm² by 22.5 Å, with a dipole correction. Its k-mesh is 2×2 shifted for structures and 3×3 for energies, which are extrapolated from a Gaussian smearing of 0.2 eV. Each energy had a search for lower electronic states. rev-vdW-DF2's also tested for a magnet, and the other methods have spin only where it found one. Wavenumbers are with the slab held still, so by the reduced mass the stretch of a bond to one of its atoms is too low, by up to about half where that atom is much the lighter. Reactants and products are each at their lowest found, and apart, from runs that aren't among those timed here. Atoms count as bonded within 1.22 times the sum of their covalent radii plus 0.1 Å, and hollows of different stacking aren't told apart.", "search": "The learned potential PET-MAD began 36 scans and 80 guesses with the bonds half made, and refined the lowest, which it also tried at 24 other places. Another learned potential climbed from 32 copies of the lowest tops. DFT tried 2 of the lowest paths, and a lower one may exist. Moves between sites and conformers are taken to be faster than the step. One calculator jumped between all these structures, which is the likely cause of any warning on its trajectory's energy.", "known_errors": ["Against 15 barriers of small molecules on Ru, Rh, Ir and NiAl, derived from measurements (three are those of functionals that match molecular beams, one of them RPBE), the mean absolute error was 0.41 eV (46% of the mean size) in rev-vdW-DF2, 0.50 (55%) in r²SCAN+rVV10, 0.35 (39%) in optB88-vdW and 0.16 (18%) in RPBE. On average rev-vdW-DF2 put the 7 from the gas 0.56 eV (77%) too low, the 5 splittings on the surface 0.29 eV (31%) too low and the 3 recombinations 0.28 eV (22%) too high. In rev-vdW-DF2, 29 differences between them of over 0.2 eV (0.87 on average) were 58% off, and 86% had the right sign. So rev-vdW-DF2 missed our pass mark (0.2 eV and 25%, with differences under 50% off and 85% right in sign). RPBE met it. Trends between faces are barely tested. No measured case had a halogen, a precursor or a large ligand, or was on Mo or a silicide.", "In all 26 whole reactions that were checked against tabulated enthalpies (of metal halides, carbonyls and RuO₄), all four methods put the way from the gaseous precursor to the film too far uphill, by a mean 1.6 to 1.9 eV a molecule (47% to 57% of the mean size). Their spread doesn't show this error, and how it's shared among the steps is unknown.", "A random 162 steps were searched again on PET-MAD alone, about three times as hard and from another seed. In rev-vdW-DF2 its top was over 0.1 eV lower (about 14% of a typical barrier) in 24, and that much higher in 11. Only 10 of the lower ones were converged saddles that lead to the products, and those were at most 0.5 eV lower.", "As a test of the program alone, VASP made r²SCAN+rVV10 single points on the same structures for 1099 steps of smaller fragments without spin. Its barriers differed from our DFT code's by a mean 0.004 eV (0.6% of their mean size), and by at most 0.03."], "outcome": "The top is a saddle that was converged on DFT's forces, with a negative curvature along its mode. DFT relaxations from its two sides gave the structures before and after it. Those could stop at 0.05 eV/Å, so either may be a shelf and no true minimum. The saddle's mode hardly changes the reacting Hf–Br or Br–H distance, so it's mainly another motion, such as a turn, a slide or an approach to the slab.", "top_above_the_reactants_eV": {"rev-vdW-DF2": 2.71, "r²SCAN+rVV10": 2.92, "optB88-vdW": 2.72, "RPBE": 2.42, "range": "0.50 eV, 19% of their mean size (0.21 eV without RPBE)"}, "reaction_energy_eV": {"rev-vdW-DF2": 2.5, "r²SCAN+rVV10": 2.72, "optB88-vdW": 2.52, "RPBE": 2.37, "range": "0.35 eV, 14% of their mean size (0.22 eV without RPBE)", "signs": "agree"}, "rates": {"about": "By transition-state theory, at kT/h over the highest in free energy of the top and the two sides, with no tunnelling, diffusion or count of equivalent paths. Where two fragments meet, a constant is per site, and is to be multiplied by both coverages. The adsorbate's atoms vibrate harmonically on a rigid slab, with imaginary modes and those under 50 cm⁻¹ raised to that, which understates the entropy of what is loosely bound.", "°C": [200, 300, 400], "forward": {"rev-vdW-DF2_zero_point_change_to_the_top_eV": -0.05, "rev-vdW-DF2_prefactor_over_the_top_at_300_°C_per_s": "7.3e+13", "log10_rate_constant_per_s": {"rev-vdW-DF2": [-14.5, -9.5, -6.0], "r²SCAN+rVV10": [-16.8, -11.4, -7.6], "optB88-vdW": [-14.7, -9.6, -6.1], "RPBE": [-11.5, -7.0, -3.8], "range": [5.3, 4.4, 3.8], "range_without_RPBE": [2.3, 1.9, 1.6]}}, "backward": {"rev-vdW-DF2_zero_point_change_to_the_top_eV": -0.05, "rev-vdW-DF2_prefactor_over_the_top_at_300_°C_per_s": "1.1e+13", "log10_rate_constant_per_s": {"rev-vdW-DF2": [11.3, 11.7, 11.9], "r²SCAN+rVV10": [11.4, 11.7, 12.0], "optB88-vdW": [11.4, 11.8, 12.0], "RPBE": [13.0, 13.1, 13.1], "range": [1.7, 1.4, 1.2], "range_without_RPBE": [0.1, 0.1, 0.1]}}}, "in_rev-vdW-DF2": {"apart": {"HfBr2*": "Hf to 3 Hf and 2 Si; Br to 1 Hf (×2)", "H*": "H to 2 Hf", "HfBr*": "Hf to 4 Hf and 2 Si; Br to 1 Hf", "HBr*": "Br to 1 Hf"}, "along_the_path": {"before": {"eV_against_the_top_on_the_structures_mesh": -2.56, "parting_Hf1–Br3_Å": 2.57, "forming_Br3–H4_Å": 2.89, "bonded": "Hf to 3 Hf and 2 Si; Br to 1 Hf (×2); H to 2 Hf"}, "top": {"eV_against_the_top_on_the_structures_mesh": 0.0, "parting_Hf1–Br3_Å": 3.9, "forming_Br3–H4_Å": 1.5, "bonded": "Hf to 4 Hf and 2 Si; Br to 1 Hf"}, "after": {"eV_against_the_top_on_the_structures_mesh": -0.05, "parting_Hf1–Br3_Å": 3.77, "forming_Br3–H4_Å": 1.46, "bonded": "Hf to 4 Hf and 2 Si; Br to 1 Hf"}}, "at_the_top": {"bonds_to_the_slab_Å": {"Hf1–Si(s)": [2.55, 2.81], "Hf1–Hf(s)": [3.14, 3.16, 3.3, 3.69], "Br3–Hf(s)": [3.05]}, "own_bonds_Å": {"Hf1–Br2": 2.5, "Br3–H4": 1.5}, "bader_charge_e": 0.29, "bader_charges_e": {"Hf1": 1.02, "Br2": -0.62, "Br3": -0.23, "H4": 0.12}, "work_function_eV": {"clean": 4.4, "with_it": 4.81}, "d_band_centre_of_the_bonded_atoms_when_clean_eV": 1.42, "largest_move_of_a_slab_atom_Å": 0.4, "wavenumbers_cm-1": "302i 17 26 40 45 62 72 86 112 242 294 1797", "structure_Å": "Hf1 0.00 0.00 1.43; Br2 0.62 0.38 3.83; Br3 2.06 -3.13 2.52; H4 2.69 -4.00 1.47; Si(s) -0.24 -0.10 -1.10; Hf(s) -2.89 -0.03 -0.85; Hf(s) 2.15 1.10 -0.81; Hf(s) 1.59 -2.10 -0.31; Hf(s) -0.78 2.44 -0.39; Si(s) -1.15 -2.16 0.06"}}, "run_times": ["a search for a fragment's poses with the learned potential PET-MAD (51 atoms): 201 s on 16 vCPUs (AMD EPYC).", "a search for a step's saddles with the learned potential PET-MAD (52 atoms): 591 s on 16 vCPUs (AMD EPYC).", "rev-vdW-DF2 search for a saddle and its ends in our DFT code, with the learned potential PET-MAD choosing the steps, 2 runs (52 atoms): 330 to 433 s each on 16 vCPUs (AMD EPYC).", "rev-vdW-DF2 relaxation of a slab in our DFT code (48 atoms): 69 s on 16 vCPUs (Intel Xeon).", "rev-vdW-DF2 single point on a slab in our DFT code, with a search for lower electronic states, 3 runs (48 to 52 atoms): 25 to 248 s each on 16 vCPUs (AMD EPYC, Intel Xeon).", "r²SCAN+rVV10 single point on a slab in our DFT code, with a search for lower electronic states, 2 runs (48 to 52 atoms): 82 to 90 s each on 16 vCPUs (AMD EPYC, Intel Xeon).", "optB88-vdW single point on a slab in our DFT code, with a search for lower electronic states, 2 runs (48 to 52 atoms): 50 to 60 s each on 16 vCPUs (AMD EPYC, Intel Xeon).", "RPBE single point on a slab in our DFT code, with a search for lower electronic states, 2 runs (48 to 52 atoms): 24 to 35 s each on 16 vCPUs (AMD EPYC).", "searches for saddles and their ends with a learned potential, and not DFT (52 atoms): 31 s on one shared H100.", "rev-vdW-DF2 force constants of an adsorbate by finite differences in our DFT code (52 atoms): 607 s on 16 vCPUs (Intel Xeon)."]}